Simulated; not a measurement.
{"formula": "Ba3SrO4", "space_group": "Cmmm", "property": "large polarons", "method": {"name": "r²SCAN, by Fröhlich's model and Feynman's solution of it, from the band masses, the Born charges and the vibrations at Γ", "program": "dft", "known_error": "In our tests on six simple semiconductors and halides, the electrons' coupling lay within 20% of the value that follows from measurements in five (listed by Devreese, arXiv:cond-mat/0004497) and was half of it in CuCl (whose measured phonon we took from memory), and holes, edges of d or f bands and compounds of Pb, Bi or Po weren't tested."}, "notes": ["Masses are in electron masses, at the polar phonons' energy from each band edge, and α is the Fröhlich coupling. The model leaves out short-range forces, which can trap a carrier whatever its α.", "Here k is in the reciprocal vectors of the cell that is given.", "The remaining notes are on the crystal's structure and ground state.", "The gap in r²SCAN is typically 20 to 30% too narrow, by our tests."], "caution": "Some of these results are doubtful; see the notes after them.", "structure": {"cell": {"a": 7.719, "b": 10.903, "c": 3.853}, "sites": [["Ba", "2a", 0, 0, 0], ["Ba", "4f", 0.25, 0.25, 0.5], ["Sr", "2b", 0.5, 0, 0], ["O", "4h", 0.2595, 0, 0.5], ["O", "4i", 0, 0.2559, 0]], "relaxed_in": "r²SCAN", "starting_structure": "a calculated one from the Alexandria database"}, "values": {"electron_frohlich_coupling": null, "electron_polaron_binding_meV": null, "electron_polaron_mass_m_e": null, "hole_frohlich_coupling": 5.06, "hole_polaron_binding_meV": 270, "hole_polaron_mass_m_e": null, "mean_longitudinal_polar_phonon_meV": 50}, "ground_state": {"method": "r²SCAN", "program": "dft", "energy_above_hull_meV_per_atom": 24, "magnetic_order": "none"}, "notes_on_the_results": {"notes": ["ε∞ is 3.81 and ε₀ is 54.5, and 1/ε∞ − 1/ε₀, as a mean over directions, is 0.244. The longitudinal polar modes that screen most lie at about 52 meV.", "Electrons, at the zone-boundary point k = (0, 1, 0.5): the conductivity mass is 0.53, and α uses ⟨√m⟩² = 0.55. Summed over the polar modes, α is 3.00, and with a mean phonon of 50 meV the length √(ħ/2mω) is 11.9 Å. The polaron is bound by 155 meV, and its mass is 1.0. None of these numbers for the electrons counts as a value, since in r²SCAN another valley at Γ, or a flat stretch of the band, lies within 0.05 eV of their edge, and the model leaves that out.", "Holes, at the zone-boundary point k = (0, 1, 0.5): the conductivity mass is 1.3, and α uses ⟨√m⟩² = 1.5, over 2 bands. Summed over the polar modes, α is 5.06, and with a mean phonon of 49 meV the length √(ħ/2mω) is 7.1 Å. The polaron is bound by 270 meV, and its mass is 17. With the band's anisotropy, the coupling is taken to add to the polaron's mass as α = 6.88 would in a round band. The bands' mixing, which is left out, would make the polaron heavier. By direction and band, the masses run from about 0.42 to 8.8 or more, so one mass stands for them only roughly. The polaron's mass counts as no value, since at so strong a coupling it rises steeply with any error in α, and the carrier may trap itself."]}, "run_times": {"this_property": ["r²SCAN DFPT Γ-point phonons, permittivity and Born charges with their ground state (8 atoms, 96 k-points, further k-points of its own for the field's response): 20 s on 16 vCPUs (AMD EPYC).", "r²SCAN single point with band energies, 6 runs (8 atoms, 54 k-points): from 4 s (bands at 6 k-points) to 7 s (bands at 56 k-points) on 4 vCPUs (AMD EPYC), summing to 32 s.", "Together these used 7.5 vCPU-minutes."]}}